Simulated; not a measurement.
{"formula": "Sc2Ru5SnB2", "space_group": "P4/mbm", "property": "optical response and colour of a metal", "method": {"name": "r²SCAN", "program": "dft", "known_error": "In our tests on 21 metals, its reflectance near 633 nm missed the measured one by 4 percentage points in the median, but by 19 to 28 in copper, TiN and AuAl₂, and in an earlier test by 38 in VN."}, "notes": ["The spectrum is that of independent particles, without local fields or spin–orbit coupling. The free electrons' damping isn't calculated, but taken as 0.1 eV. The transitions between bands are smeared by 0.1 eV, and their lifetimes, which would smooth peaks and dips, are left out.", "A reflectance is a flat surface's at normal incidence, and the colour is that of its mirror reflection in daylight. They and ε are means over polarisations. The film is free-standing and has that mean ε, and the sunlight is AM1.5G. The sphere is far smaller than the wavelength, and a value for a range is a mean over photon energy. The dip is the lowest clear local minimum from 390 to 750 nm, and its place is only rough.", "The lowest plasmon is taken as the first energy at which ε₁ rises through zero with an ε₂ under 2, or under 5 if that zero is sharp. The strongest peak of energy loss can lie far higher. Over 8 eV ε₁ often grazes zero, so the plasmon can be many eV wide, and another zero could have counted. Its energy hasn't been tested against measurement."], "structure": {"cell": {"a": 9.48, "c": 3.061}, "sites": [["Sc", "4g", 0.1753, 0.6753, 0], ["Ru", "2c", 0, 0.5, 0.5], ["Ru", "8j", 0.0712, 0.2221, 0.5], ["Sn", "2a", 0, 0, 0], ["B", "4g", 0.378, 0.878, 0]], "relaxed_in": "r²SCAN", "starting_structure": "a calculated one from the Alexandria database"}, "values": {"unscreened_plasma_energy_of_free_electrons_eV": 3.6, "least_unscreened_plasma_energy_over_polarisations_eV": 2.34, "polarisation_of_plasmon_and_onset": "along c", "lowest_plasmon_eV": 21.42, "interband_onset_eV": null, "reflectance_percent": {"450 nm": 45, "550 nm": 39, "633 nm": 39, "650 nm": 40}, "permittivity_at_633_nm": {"ε1": 4.7, "ε2": 11}, "dip_in_reflectance": {"wavelength_nm": 590, "reflectance_percent": 38}, "interband_ε2": {"0.5 eV": 76, "0.75 eV": 49, "1 eV": 30, "1.25 eV": 19, "1.5 eV": 14, "2 eV": 11, "3 eV": 19, "5 eV": 11}, "colour_CIELAB": {"L*": 69, "a*": 1, "b*": -7, "C*": 7}, "sunlight_absorbed_by_an_opaque_piece_percent": 46, "daylight_through_a_10_nm_film_percent": 34, "width_of_hyperbolic_range_eV": 0.0, "absorption_of_a_small_sphere_in_water_um2_per_um3": {"400 to 700 nm": 11, "700 to 1350 nm": 7.8}, "mean_interband_ε2_from_800_to_2500_nm": 35}, "ground_state": {"method": "r²SCAN", "program": "dft", "energy_above_hull_meV_per_atom": 22, "magnetic_order": "none"}, "notes_on_the_results": {"notes": ["The free electrons' plasma energy is 3.60 eV (2.3 across c and 5.3 along c). The plasmon is given for light polarised along c, where the crystal conducts best. That polarisation's ε₁ first rises through zero at 1.40 eV, but with an ε₂ of 10 that is too damped to count as a plasmon. The lowest zero that is sharp, or has little loss, is the plasmon at 21.42 eV.", "Up to 8 eV, the mean ε₂ of the transitions between bands has a local peak of 19 at 3.3 eV. For light polarised along c, the ε₂ of the transitions between bands is already over 1 at 0.3 eV, the lowest energy that is looked at, so no onset is given. A clear window, in which it stays under 1 just above the plasmon, is looked for only where the plasmon lies under 5 eV.", "At 633 nm, depending on the polarisation, it reflects 38% across c and 41% along c, a contrast of 3 points.", "Between 0.5 and 5 eV, a small sphere of it in water absorbs with its most prominent peak at 1.86 eV, where its cross-section for each volume is 13 μm² per μm³ and ε is 0.99 + 11i for the polarisation that absorbs most. By 5 eV that cross-section has risen further, to 46. The sphere's plasmon needs ε₁ near −3.5 and a small ε₂.", "From 3.61 eV to 4.27 eV, ε₁ is negative for one polarisation and positive for another, and that is the widest of several such stretches. But to count as hyperbolic it has to be larger in size than ε₂ in both, and no such range is 0.05 eV wide. Within that stretch it comes nearest at 3.88 eV, where ε is 1.9 + 15i across c and −2.2 + 16i along c."]}, "run_times": {"this_property": ["r²SCAN single point with independent-particle optics (20 atoms, 224 k-points, 112-point k-mesh for the optics, 282 bands, k·p interpolation between the k-points): 3.6 min on 4 vCPUs (AMD EPYC)."]}}